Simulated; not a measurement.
{"formula": "CsTl2F3", "space_group": "Pmc2_1", "property": "spin–orbit splittings at the band edges", "method": {"name": "r²SCAN with spin–orbit coupling", "program": "dft", "known_error": "In our tests on 11 semiconductors with no atom heavier than tellurium, r²SCAN's split-off energies were typically 5% under the measured ones (in Carrier and Wei, arXiv:cond-mat/0403409), while its gaps are usually too narrow, and its spin splittings have had only one test against measurement (Sakano et al., arXiv:1205.3005)."}, "notes": ["The bands, and so the gap, were made self-consistent with spin–orbit coupling, with no atom moved.", "Coordinates of k are in the reciprocal axes of the conventional cell.", "The remaining notes are on the crystal's structure and ground state.", "Without spin–orbit coupling, the gap in r²SCAN+rVV10 of a halide of Tl or Pb is typically about 10% too narrow.", "With spin–orbit coupling a gap in r²SCAN+rVV10 is usually too narrow, so it needn't be nearer the real one than the gap without."], "caution": "The crystal's structure or ground state is in some doubt; see the notes after the results.", "values": {"r²SCAN_gap_without_the_coupling_eV": 2.8, "r²SCAN_gap_with_the_coupling_eV": 2.69, "valence_top_at": "near k = (0.21, 0, 0)", "conduction_bottom_at": "near k = (0, 0.42, 0)", "valence_spin_splitting_meV": 3, "conduction_spin_splitting_meV": 13, "conduction_spin_splitting_coefficient_α_eV_Å": 0.13}, "structure": {"cell": {"a": 3.666, "b": 10.257, "c": 7.396}, "sites": [["Cs", "2a", 0, 0.0251, 0], ["Tl", "2a", 0, 0.3238, 0.3196], ["Tl", "2b", 0.5, 0.3639, 0.7731], ["F", "2a", 0, 0.3284, -0.0061], ["F", "2b", 0.5, 0.168, 0.2697], ["F", "2b", 0.5, 0.1438, 0.7272]], "relaxed_in": "r²SCAN+rVV10", "starting_structure": "a calculated one from the Alexandria database"}, "ground_state": {"method": "r²SCAN+rVV10", "program": "dft", "energy_above_hull_meV_per_atom": 35, "magnetic_order": "none"}, "notes_on_the_results": {"notes": ["Without the coupling, neither edge is a threefold level that lies clear of the other bands, so no split-off energy is given.", "Spins at the valence edge: the band's two branches lie 2.9 meV apart. The edge is a valley away from the k-points at which time reversal makes them meet, so it has no linear coefficient.", "Spins at the conduction edge: the band's two branches lie 13 meV apart. The edge lies 0.051 Å⁻¹ from the zone-boundary point k = (0, 0.5, 0), where time reversal makes them meet, and 4.1 meV lower than the band there. Near that point they part by 2αk, with a linear coefficient α of 0.13 eV Å along [0 1 0], 0.08 along [1 0 0], and next to nothing at right angles to both. The spins turn the opposite way to k as k goes round the point, in Dresselhaus's pattern. Their component along any one axis makes up at most 73% of their squared length, with each direction of k weighted by its splitting squared. Rashba's pattern makes up 6% of the spins' squared length, with the same weights.", "The remaining notes are on the crystal's structure and ground state.", "The crystal's relaxation moved far from the starting structure."]}, "run_times": {"this_property": ["r²SCAN single point, 2 runs (12 atoms): 12 s (40 k-points) and 15 s (144 k-points) on 4 vCPUs (Intel Xeon).", "r²SCAN single point with band energies (12 atoms, 40 k-points, bands at 65 k-points): 11 s on 16 vCPUs (Intel Xeon).", "r²SCAN single point with band energies, 2 runs (12 atoms, 40 k-points): 12 s (bands at 7 k-points) and 17 s (bands at 19 k-points) on 4 vCPUs (Intel Xeon).", "r²SCAN+SOC single point with band energies (12 atoms, 40 k-points, with a search for the band edges over many further k-points): 33 s on 16 vCPUs (Intel Xeon).", "Together these used 15 vCPU-minutes."]}}